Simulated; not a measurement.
{"formula": "Rb(H2SeO3)(HSeO3)", "space_group": "P2_12_12_1", "property": "the gap and the moments in a hybrid functional", "method": {"name": "a hybrid functional, starting from the crystal as relaxed in r²SCAN", "program": "dft", "settings": {"hybrid": "r2SCAN0"}, "run_in": "r²SCAN0", "as_run": ["The DFT code calculated the crystal as relaxed in r²SCAN, with no atom moved, in r²SCAN0, which has 25% exact exchange at every range, with the rest of exchange and correlation from r²SCAN."], "in_general": "Bands and any moments are made self-consistent in the hybrid from the ground state's magnetic order, with atoms held and without spin–orbit coupling. The less a crystal screens, the more exact exchange it needs. In our tests against 125 nonmagnetic solids' measured gaps, HSE06 was mostly nearer where PBE0 gave under 5 eV, which averaged 0.5 too wide. PBE0 was nearer above. Beyond 6.5 eV both fell short. The DFT code gives the levels and the moments, and our own scripts find the band edges among them."}, "notes": ["The DFT code calculated the crystal as relaxed in r²SCAN, with no atom moved, in r²SCAN0, which has 25% exact exchange at every range, with the rest of exchange and correlation from r²SCAN."], "values": {"band_gap_by_r²SCAN0_in_eV": 6.63}, "structure": {"cell": {"a": 5.941, "b": 6.268, "c": 17.84}, "sites": [["Rb", "4a", 0.016, 0.0224, 0.3341], ["H", "4a", 0.0269, 0.2485, 0.7174], ["H", "4a", 0.1502, 0.0416, 0.1375], ["H", "4a", 0.2275, 0.7041, 0.5158], ["Se", "4a", 0.0215, 0.9171, 0.9945], ["Se", "4a", 0.0378, 0.4476, 0.8557], ["O", "4a", 0.0276, 0.4461, 0.4129], ["O", "4a", 0.055, 0.72, 0.8311], ["O", "4a", 0.1742, 0.3234, 0.7879], ["O", "4a", 0.2053, 0.5654, 0.5444], ["O", "4a", 0.2389, 0.9025, 0.6773], ["O", "4a", 0.2437, 0.0721, 0.9769]], "relaxed_in": "r²SCAN", "starting_structure": "a measured one from the Crystallography Open Database"}, "notes_on_the_results": {"notes": ["Band gap (r²SCAN0): 6.63 eV, indirect, from the zone-boundary point k = (0, 0.5, 0) to Γ. The least direct gap is 6.72 eV, at a point near k = (0, 0.44, 0). r²SCAN's own gap is 4.62 eV, and its least direct gap is 4.68 eV. Here k is in the reciprocal axes of the conventional cell."]}, "run_times": {"this_calculation": ["r²SCAN0 single point with band energies (48 atoms, 12 k-points, bands at 7 k-points): 77 s on 32 vCPUs (AMD EPYC)."]}}